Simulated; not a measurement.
{"formula": "Co3In2S2", "space_group": "R-3m", "property": "a calculation that gave no result", "of": {"calculation": "the spins' linear response", "settings": {"transition": "Néel", "functional": "r2SCAN"}}, "method": {"name": "the spins' linear response, for the crystal as relaxed in r²SCAN", "program": "dft"}, "notes": ["The remaining notes are on the crystal's structure and ground state.", "r²SCAN can give a metal moments that are too large, or that the real one lacks, and can choose the wrong order.", "r²SCAN puts the magnetic metals Cr, Fe and Co too low in energy beside many of their compounds, so this crystal's energy above the hull may be too high."], "caution": "The crystal's structure or ground state is in some doubt; see the notes after the results.", "structure": {"cell": {"a": 5.302, "c": 13.696}, "sites": [["Co", "9d", 0.5, 0, 0.5], ["In", "3a", 0, 0, 0], ["In", "3b", 0, 0, 0.5], ["S", "6c", 0, 0, 0.2779]], "relaxed_in": "r²SCAN", "starting_structure": "a measured one from the Crystallography Open Database"}, "ground_state": {"method": "r²SCAN", "program": "dft", "energy_above_hull_meV_per_atom": 74, "magnetic_order": "antiferromagnetic"}, "notes_on_the_results": {"notes": ["The calculation in r²SCAN gave no ordering temperature. The response couldn't be completed, as happens where a moment dies on the finer mesh or the state is unstable, so there are no values.", "The remaining notes are on the crystal's structure and ground state.", "In its magnetic order, a distortion strains the crystal by up to 0.6% and shifts atoms by up to 0.03 Å, which is averaged out in the structure that is given.", "The ground state's bands, in r²SCAN, touch or overlap only slightly, and that functional can close a real gap."]}, "run_times": {"this_calculation": ["r²SCAN single point (14 atoms, 64 k-points, spin-polarised, light settings): 19 s on 4 vCPUs (AMD EPYC).", "r²SCAN single point with exchange couplings, stopped by an error (14 atoms, 147 k-points, spin-polarised): 2.9 min on 16 vCPUs (AMD EPYC).", "Together these used 48 vCPU-minutes."]}}